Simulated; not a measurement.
{"formula": "Ni4Al", "space_group": "I4/m", "property": "magnetic moments under pressure", "method": {"name": "r²SCAN, from cells of slightly less and more volume with the shape and atoms relaxed, at 0 K", "program": "dft", "known_error": "In our tests of r²SCAN on three strongly magnetic metals, the net moment's fall with pressure was within 12% of the measured one in two of them, but three times too small in YFe₂, and in 29 crystals whose d ln m/d ln V was 1 or more, another meta-GGA found no magnetic order in half, and typically differed by a factor of two in the rest."}, "caution": "The crystal's structure or ground state is in some doubt; see the notes after the results.", "values": {"log_moment_slope_with_log_volume": 1.9, "hydrostatic_bulk_modulus_GPa": 201}, "structure": {"cell": {"a": 5.55, "c": 3.546}, "sites": [["Ni", "8h", 0.197, 0.3998, 0], ["Al", "2a", 0, 0, 0]], "relaxed_in": "r²SCAN", "starting_structure": "a calculated one from the Alexandria database"}, "ground_state": {"method": "r²SCAN", "program": "dft", "energy_above_hull_meV_per_atom": 49, "magnetic_order": "ferromagnetic"}, "notes_on_the_results": {"notes": ["With 2% less and more volume (steps of 0.02 in ln V), and the shape and atoms relaxed, in the same magnetic order, the pressure changes by +4.21 and −3.83 GPa, which is a bulk modulus of 201 GPa. Each 1% of volume changes a by 0.33% and c by 0.33%.", "The integral of the spin density's size, which is 0.40 μB per atom, changes by −3.78% when squeezed and by +3.82% when stretched, so d ln m/d ln V is 1.90. The net moment changes by −0.052 and +0.052 μB per formula unit.", "The remaining notes are on the crystal's structure and ground state.", "DFT often gives a metal weak moments that the real one lacks, so this one's may not be real."]}, "run_times": {"this_property": ["r²SCAN relaxation in a fixed cell, 5 runs (5 atoms, 2,048 k-points, spin-polarised): from 10 s (1 step) to 21 s (2 steps) on 16 vCPUs (AMD EPYC), summing to 74 s."]}}